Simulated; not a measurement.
{"formula": "La2FeAgN", "space_group": "P4/mmm", "property": "plasma frequency and Fermi velocity", "method": {"name": "r²SCAN", "program": "The DFT code and BoltzTraP2 26.3.1", "known_error": "In our tests on 28 metals, its plasma frequencies missed the measured ones by 13% in the median and were mostly too high, most of all in the magnets Fe and FeSn, at 1.7 and 2.6 times the measured."}, "notes": ["BoltzTraP2 interpolated the bands from 245 irreducible k-points. The sums over the Fermi surface are at 300 K, without spin–orbit coupling. The plasma frequency is Drude's, unscreened. All electrons are taken to have one mean free path λ, which isn't calculated. Correlations that make electrons heavier are left out.", "These are the figures of the magnetic order that is given, and can change much with that order.", "The remaining notes are on the crystal's structure and ground state.", "r²SCAN can give a metal moments that are too large, or that the real one lacks, and can choose the wrong order.", "r²SCAN puts the magnetic metals Cr, Fe and Co too low in energy beside many of their compounds, so this crystal's energy above the hull may be too high."], "values": {"plasma_frequency_eV": 3.15, "rms_fermi_velocity_1e5_m_per_s": 3.36, "resistivity_times_mean_free_path_1e-16_ohm_m2": 18.4, "lowest_plasma_frequency_eV": 3.07, "highest_plasma_frequency_eV": 3.19, "resistivity_times_mean_free_path_along_best_axis_1e-16_ohm_m2": 17.1, "resistivity_times_mean_free_path_along_worst_axis_1e-16_ohm_m2": 21.7}, "structure": {"cell": {"a": 5.343, "c": 3.691}, "sites": [["La", "2e", 0, 0.5, 0.5], ["Fe", "1a", 0, 0, 0], ["Ag", "1c", 0.5, 0.5, 0], ["N", "1b", 0, 0, 0.5]], "relaxed_in": "r²SCAN", "starting_structure": "a calculated one from the Alexandria database"}, "ground_state": {"method": "r²SCAN", "program": "dft", "energy_above_hull_meV_per_atom": 71, "magnetic_order": "antiferromagnetic"}, "notes_on_the_results": {"notes": ["The plasma frequency is 3.19 eV in the ab plane and 3.07 along c, with a root mean square of 3.15. On their own k-mesh, these sums have 0.71 states per eV and atom at the Fermi level.", "The resistivity times λ is 17.1 × 10⁻¹⁶ Ω m² in the ab plane and 21.7 along c, with a harmonic mean of 18.4."]}, "run_times": {"this_property": ["r²SCAN single point with band energies, 5 runs (10 atoms, 567 k-points, spin-polarised): from 19 s (bands at 48 k-points) to 42 s (bands at 320 k-points) on 16 vCPUs (AMD EPYC), summing to 2.3 min.", "BoltzTraP2, band interpolation and Boltzmann transport, 3 runs (10 atoms, 12 bands): from 3 s (245 irreducible k-points) to 4 s (105 irreducible k-points) on 4 vCPUs (AMD EPYC), summing to 11 s.", "Together these used 38 vCPU-minutes."]}}